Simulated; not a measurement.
{"kind": "the pinning of a ferroelectric domain wall by a point defect", "material": "HfO₂", "phase": "the polar orthorhombic phase (Pca2₁), with its long axis a, its polar and spacer layers of oxygen stacked along b, and its polar axis c. Its non-polar parent is taken as the cubic fluorite", "condition": "on its own relaxed lattice", "wall": "180° wall on (110), with the tetragonal pattern reversed and the polar layers in register", "domains": "B is A under the operation (a,b,−c) about a cation's site of the cubic fluorite. The tetragonal pattern is the oxygen columns' alternating shift along a.", "route": "As the wall moves, the threefold oxygens pass through the cations' plane, into the next tetrahedron along c.", "defect": "La in place of Hf, with a charge of −1", "site": "at (0, 0, 0) of the non-polar parent's cell", "method": "Plane-wave PAW DFT at 0 K, with no applied field and no zero-point energy, in our DFT code, whose builds are named with the runs below. The main method is r²SCAN+rVV10, on whose forces the structures were relaxed. The periodic cell has 216 sites and two walls, and is 33 Å long. Its vectors are held at the clean cell's, midway through a step. The defect repeats every 8.8 Å along the wall, one to 73 Å², and every energy is for that area. A uniform background balances its charge, with no correction. Its images make a charged sheet, whose field can attract a wall that is more polarisable than a domain. One wall was put at 4 places, 3.6 Å apart. At each, the defect began on its own site, wherever the switching had carried that, and its diffusion wasn't searched. Deep in a domain the defect lies 10.0 Å or more from either wall. Each time DFT relaxed it, the learned potential PET-MAD then relaxed 11 shaken copies, and DFT tried the lowest other forms that it found, and those from the wall's other places, if any. PET-MAD also relaxed up to 10 starts each time with one nearby oxygen moved by about 1 Å. DFT tried up to three low forms from those, and any like forms from the other places, short of a hop, which lowered 1 of the 6 structures, by up to 0.36 eV. A wall's stated distance leaves out any slide or lean of under a fifth of a step. At its lowest place, the host's moves and any empty site count from a clean cell whose wall lies only about there, which can shift them by 0.1 Å or more. A climbing elastic band joins each place to the next. It began on the clean wall's path, and on another too where PET-MAD found a lower one from other orders of the moving rows. The values in r²SCAN, PBEsol, LDA and HSE06 are single points on the main method's structures, stretched to each one's own lattice, which tend to agree better than separate relaxations would. VASP 6.6.1 repeated the main method's points, with its own PAW potentials at 600 eV. Our DFT code's energies are on a shifted 2×2×1 k-mesh, at a cutoff of 540 eV (510 in HSE06). Its search for lower electronic states was on for each of those points, which were closed shells, without spin.", "numerical_checks": "For 55 cases in AlN, GaN and ZnO, a cell of 1.5 or 2 times the area, with longer columns, changed 54 bindings by 0.012 eV on average (7% of their mean size, and 0.15 eV at most, though some under 0.04 eV rose by half or more), and one by 0.22 eV, or 46% (GaN's N vacancy with a charge of +3, which took another form in the wider cell). But the barrier through the defect, less the clean wall's, fell in 46 of the 47 that have one, on average by about 100% of its mean size, and in nine enough to change its sign. For three defects in PbTiO₃, at 2.25 times the area, those two changes were 27% and 87%. For six at HfO₂'s Pbca wall, at twice the area, they were 7% and 104%, and for a charged vacancy the second changed sign. At another of HfO₂'s (010) walls three bindings fell by 8 to 38%, most for a charged vacancy that had held the wall partway through a step. So barriers, and such bindings, hold only for the cell that is named. Other walls of fluorites, and the niobates, hadn't been compared so. In 16 cases VASP's bindings on the same structures differed by 4% on average. Three times as many shaken copies changed none of 15 defects in AlN, HfO₂ and PbTiO₃ by over 1 meV, but shakes can miss a lower form altogether. Only fluorites can have had such starts, and the method says if they did. ", "series": ["The 180° wall on (110), with the tetragonal pattern reversed and the polar layers in register, moving so that the threefold oxygens pass through the cations' plane, into the next tetrahedron along c, in HfO₂, on its own relaxed lattice, with a defect at (0, 0, 0) of the non-polar parent's cell, in a supercell of 216 sites, changing the defect", "The 180° wall on (110), with the tetragonal pattern reversed and the polar layers in register, moving so that the threefold oxygens pass through the cations' plane, into the next tetrahedron along c, with La in place of a cation, with a charge of −1, at (0, 0, 0) of the non-polar parent's cell, in a supercell of 216 sites, changing the crystal"], "lab_check": "No measured wall energy, barrier or binding energy was found for HfO₂ or ZrO₂, so these values are unchecked. Of the first twelve 180° walls calculated in Hf₀.₅Zr₀.₅O₂, the main method's lowest is the one that is locally Pbca, which is the one that has been imaged (PMC8814215). That is a weak test, since earlier calculations agree. A preprint's line scans find more La at two of HfO₂'s walls than in the domains (arXiv:2603.15041), and our mark, set beforehand, was that La paired with a vacancy binds by over 0.05 eV at more than half of the walls. It does so at four of the six that were calculated, one of them by only 0.07 eV, and the other two give no binding, since the vacancy hops. That too is weak, as it tests only a sign, and our rule for telling a hop was settled after those runs.", "doubts": ["Some of these results are doubtful; see the notes after them."], "frame": "The wall lies in the xy plane, with the domain A above it and B below, and a step moves it upwards, so that B grows. From the non-polar parent, A's cations are shifted against its anions towards +x, and B's towards −x, and at a 90° wall both towards +z as well. A row is a line of atoms along x.", "meanings": "The binding energy is how far the lowest of the wall's places lies below the defect deep in the domain that it prefers. It's about zero or negative for a defect that repels the wall. The highest climb is the largest rise from any place to a later one as the wall passes, where steps beyond those calculated are taken to have the clean barrier.", "binding_energy_eV": {"r²SCAN+rVV10": 0.173, "r²SCAN": 0.148, "PBEsol": 0.125, "LDA": 0.164, "HSE06": 0.13, "r²SCAN+rVV10 in VASP": 0.172}, "energy_deep_in_B_less_that_deep_in_A_eV": {"r²SCAN+rVV10": -0.001, "r²SCAN": -0.001, "PBEsol": -0.001, "LDA": -0.001, "HSE06": -0.002, "r²SCAN+rVV10 in VASP": 0.0}, "clean_wall's_barrier_eV": {"r²SCAN+rVV10": 0.264, "r²SCAN": 0.283, "PBEsol": 0.276, "LDA": 0.271, "HSE06": 0.308, "r²SCAN+rVV10 in VASP": 0.281}, "highest_climb_to_pass_the_defect_upwards_and_downwards_eV": {"r²SCAN+rVV10": [0.524, 0.467], "r²SCAN": [0.552, 0.477], "PBEsol": [0.499, 0.44], "LDA": [0.506, 0.465], "HSE06": [0.576, 0.491], "r²SCAN+rVV10 in VASP": [0.542, 0.485]}, "agreement": "The methods agree on the sign of the defect's binding energy to the wall, and span 28% of the largest value. The methods agree on the sign of the highest climb to pass the defect, in the harder direction, less the clean wall's barrier, and span 17% of the largest value.", "as_the_wall_passes": {"states": ["defect deep in A", "wall 6.3 Å below the defect", "top of band 1", "wall 2.7 Å below the defect", "top of band 2", "wall 0.5 Å below the defect", "top of band 3", "wall 4.5 Å above the defect", "defect deep in B"], "energies_eV": {"r²SCAN+rVV10": [0.0, -0.083, 0.294, 0.152, 0.219, -0.174, 0.35, 0.054, -0.001], "r²SCAN": [0.0, -0.083, 0.328, 0.178, 0.264, -0.149, 0.403, 0.046, -0.001], "PBEsol": [0.0, -0.073, 0.314, 0.161, 0.24, -0.126, 0.373, 0.051, -0.001], "LDA": [0.0, -0.073, 0.301, 0.149, 0.213, -0.164, 0.342, 0.059, -0.001], "HSE06": [0.0, -0.081, 0.36, 0.195, 0.3, -0.132, 0.444, 0.036, -0.002], "r²SCAN+rVV10 in VASP": [0.0, -0.083, 0.312, 0.157, 0.232, -0.173, 0.369, 0.053, 0.0]}}, "in_r²SCAN+rVV10": {"clean_wall_energy_mJ_per_m2": 171, "single_domain": {"lattice_Å": {"a": 5.231, "b": 5.018, "c": 5.043}, "change_of_polarisation_as_the_wall_passes_by_Berry_phases_µC_per_cm2": 136.1}, "deep_in_A": {"La in place of Hf": {"distances_to_the_nearest_counter_ions_Å": [2.22, 2.3, 2.36, 2.4, 2.42, 2.43, 2.46, 3.05], "Bader_charge": 2.14}, "furthest_move_of_a_host_atom": "O, by 0.30 Å"}, "deep_in_B": {"La in place of Hf": {"distances_to_the_nearest_counter_ions_Å": [2.22, 2.3, 2.36, 2.4, 2.42, 2.43, 2.46, 3.05], "Bader_charge": 2.14}, "furthest_move_of_a_host_atom": "O, by 0.31 Å"}, "at_the_lowest_of_the_wall's_places": {"La in place of Hf": {"distances_to_the_nearest_counter_ions_Å": [2.21, 2.31, 2.34, 2.35, 2.46, 2.47, 2.76, 2.85], "Bader_charge": 2.13}, "furthest_move_of_a_host_atom": "O, by 0.38 Å"}}, "from_the_last_filled_level_to_the_first_empty_one_on_the_k-mesh_deep_in_A_deep_in_B_and_at_the_lowest_place_eV": {"about": "The charged sheet bends the bands across this cell, which can narrow these by 1 eV or more, and in a squat cell its images can widen them. So they're neither the crystal's gap nor a lone defect's level.", "r²SCAN+rVV10": [4.65, 4.65, 4.51], "HSE06": [5.76, 5.75, 5.61], "with_the_walls_and_no_defect": {"r²SCAN+rVV10": 4.99, "HSE06": 6.12}}, "structure_in_r²SCAN+rVV10": {"about": "The atoms within 3.9 Å of the defect at the lowest of the wall's places, in Å from it.", "atoms": ["La 0.000 0.000 0.000", "O -0.563 0.900 -1.938", "O 0.519 2.080 0.867", "O -1.423 -1.848 -0.139", "O 1.253 -1.983 -0.205", "O -1.412 -0.070 2.011", "O 1.243 -0.225 2.126", "O -2.602 0.910 -0.201", "O 2.696 0.921 -0.129", "O 1.814 -0.329 -2.432", "Hf 2.395 1.638 1.786", "O -0.646 -1.796 -2.869", "Hf 2.421 -1.883 1.615", "Hf -0.122 -3.547 0.055", "O 0.550 -2.906 1.972", "Hf -2.694 1.608 1.735", "Hf -2.635 -1.845 1.600", "Hf -2.524 1.596 -2.070", "Hf -0.022 -0.011 -3.644", "Hf -0.110 0.269 3.636", "Hf 2.597 1.581 -2.032", "Hf -0.082 3.771 0.059", "Hf 2.479 -2.204 -1.865", "Hf -2.572 -2.169 -1.877", "O 1.254 3.288 -1.591"]}, "notes_on_the_results": {"doubts": ["The clean barrier in this cell is 20% above that of the same wall in its narrowest cell, for equal areas.", "At its lowest place the wall is partway through a step. Holding it there costs more for a larger area, so the binding depends on the defects' spacing."]}, "run_times": ["r²SCAN+rVV10 relaxation of the unit cell in our DFT code, with starts or steps proposed by the learned potential PET-MAD, and its Berry phases (12 atoms): 73 s on 8 vCPUs (AMD EPYC).", "r²SCAN+rVV10 relaxations and elastic bands of a clean wall in our DFT code, with starts or steps proposed by the learned potential PET-MAD (108 atoms): 3,180 s on 8 vCPUs (AMD EPYC).", "r²SCAN+rVV10 single points in our DFT code, with a search for lower electronic states, 3 runs (108 to 216 atoms): 333 to 3,615 s each on 16 vCPUs (AMD EPYC, Intel Xeon 6975P-C).", "r²SCAN+rVV10 relaxations and elastic bands of the clean wall in the defect's cell, in our DFT code, with starts or steps proposed by the learned potential PET-MAD (216 atoms): 3,524 s on 32 vCPUs (AMD EPYC).", "r²SCAN+rVV10 relaxations of the defect with the wall at one place, in our DFT code, with starts or steps proposed by the learned potential PET-MAD, 6 runs (216 atoms): 374 to 585 s each on 16 vCPUs (AMD EPYC, Intel Xeon, Intel Xeon 6975P-C).", "r²SCAN+rVV10 relaxations in our DFT code, where the defect's forms at the wall's places differed, from each other's, 2 runs (216 atoms): 1,174 to 2,497 s each on 16 vCPUs (AMD EPYC, Intel Xeon).", "a search by the learned potential PET-MAD for forms of the defect with one anion moved far, and r²SCAN+rVV10 relaxations in our DFT code of any low ones, 6 runs (216 atoms): 86 to 862 s each on 16 vCPUs (AMD EPYC, AMD EPYC 9755, Intel Xeon).", "r²SCAN+rVV10 elastic bands of one step of the wall, in our DFT code, with starts or steps proposed by the learned potential PET-MAD, 3 runs (216 atoms): 1,917 to 2,907 s each on 16 vCPUs (AMD EPYC, Intel Xeon).", "r²SCAN relaxation of the unit cell in our DFT code, with starts or steps proposed by the learned potential PET-MAD, and its Berry phases (12 atoms): 61 s on 8 vCPUs (AMD EPYC).", "r²SCAN single points in our DFT code, with a search for lower electronic states, 2 runs (216 atoms): 2,566 to 4,801 s each on 16 vCPUs (AMD EPYC 9755, Intel Xeon).", "PBEsol relaxation of the unit cell in our DFT code, with starts or steps proposed by the learned potential PET-MAD, and its Berry phases (12 atoms): 63 s on 8 vCPUs (AMD EPYC).", "PBEsol single points in our DFT code, with a search for lower electronic states, 2 runs (216 atoms): 855 to 1,164 s each on 16 vCPUs (AMD EPYC 9755, Intel Xeon).", "LDA relaxation of the unit cell in our DFT code, with starts or steps proposed by the learned potential PET-MAD, and its Berry phases (12 atoms): 55 s on 8 vCPUs (AMD EPYC).", "LDA single points in our DFT code, with a search for lower electronic states, 2 runs (216 atoms): 554 to 911 s each on 16 vCPUs (Intel Xeon, Intel Xeon 6975P-C).", "HSE06 relaxation of the unit cell in our DFT code, with starts or steps proposed by the learned potential PET-MAD (12 atoms): 63 s on 8 vCPUs (AMD EPYC).", "HSE06 single points in our DFT code, with a search for lower electronic states, 2 runs (216 atoms): 174 to 320 s each on one H100."]}